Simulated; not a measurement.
{"material": "amorphous SiO₂/largely crystalline HfO₂ with an oxide layer of 50% Ca and 50% Sc", "family": "dipole layers between amorphous silica and largely crystalline hafnia", "design": {"dopant": "Sc", "codopant": "Ca", "share": 50}, "added_cations_1e14_per_cm2": {"Ca": 3.63, "Sc": 3.63}, "method": "Learned potentials made this structure. NEP89 quenched the two films, and PET-MAD relaxed them, and then, with every mass set to 25 u, melted the middle of the stack at 5000 K, held it at 3200 K for 4.5 ps, cooled it to 1400 K in 9 ps and then to 100 K, and relaxed it. r²SCAN in our DFT code at 500 eV (PAW, Γ point, dipole correction) then relaxed it for up to 12 steps, towards 0.12 eV/Å. Atoms tagged 0 stayed where the potentials put them, and those tagged 2 moved as one body. The undoped stacks' and crystalline oxides' values were calculated beforehand in our DFT code, with the same PAW files. A threshold shift is the vacuum step of a blank, which is the same stack with a layer of HfO₂, less this stack's.", "check_against_measurements": {"summary": "This method missed its check against measured shifts twice. At first, against the stack with no layer, only three of La, Al, Y, Mg and Sc had the right sign, where four were asked. The blank was brought in after that, and Ti, Ta, Sr and three lanthanides were tried, the last with Y standing in for them in the melt. Differences between layers were then 0.32 V off (root mean square), where 0.25 was allowed and predicting no change gives 0.44. Against the blank, ten of the 11 shifts were too negative, and two of the three measured as positive weren't reproduced. The most negative shift was about twice the largest reported for it, and for the four new elements with negative measured shifts, differences were no better than predicting none. So the check supports a large change's direction, and not its size. Most measured doses are unknown, and two values are inferred from abstracts. The other elements, and the gap, thickness and energy, are unchecked.", "properties": {"threshold shift": {"bar": "missed, with differences between layers 0.32 V off, where 0.25 was allowed and predicting no change gives 0.44, and two of three measured positive shifts not reproduced", "least_change_taken_as_resolved": "0.75 V"}}}, "limits": "There is no silicon channel, gate metal or fixed charge, and the layer was put at the interface by hand. The potentials have no explicit long-range electrostatics. PET-MAD's energies favour large dipoles more than r²SCAN's do, so it probably exaggerates differences between layers. The slab's free faces can set its gap. The melt's height is fixed by an assumed volume for each oxide, which the added thickness mostly repeats.", "zero_of_the_shifts": "The blank only adds HfO₂ to HfO₂, which should shift nothing, yet its vacuum step lies 0.26 ± 0.05 V from that of the stack with no layer, for an unknown cause. So the zero of these shifts is unsure by about that much, and those from the blank were mostly more negative than the measured ones.", "cells": 128, "threshold_shift_V": {"mean": -0.496, "standard_error": 0.076}, "added_thickness_angstrom": {"mean": 2.023, "standard_error": 0.022}, "slab_gap_r2SCAN_plus_HSE06_opening_eV": {"mean": 4.926, "standard_error": 0.044}, "energy_per_cation_from_crystalline_oxide_eV": {"mean": -0.313, "standard_error": 0.029}, "single_cells_shifts_V": [-0.58, -0.02, -0.31, -1.18, -1.44, -0.18, -1.52, -0.91, -1.11, -0.52, -1.57, -0.5, -0.57, 0.12, -0.07, 0.1, -0.32, -1.34, 0.19, -0.24, -1.04, -0.06, 0.92, 0.63, -1.22, 0.72, -1.32, -2.12, 0.3, 0.54, -1.51, -1.72, -1.35, -1.2, -0.95, -0.92, -0.95, 0.53, 0.35, -0.16, -0.1, 0.74, -1.25, -0.17, -0.14, -0.01, -2.47, 1.57, 0.66, 0.29, -0.1, 0.48, -0.01, -0.6, 0.34, 0.06, -1.61, -1.04, -0.29, -3.35, 0.39, -0.92, -0.38, -1.69, -1.99, -1.09, -0.37, -2.08, -0.87, -0.32, 0.65, -0.09, 0.3, 0.69, -0.55, -0.41, -0.06, -1.2, -1.73, 0.22, -0.9, 1.38, -0.88, -0.49, -1.44, -1.8, -0.59, -0.22, -2.75, 0.6, -0.93, -1.41, 0.13, -1.29, -0.27, -0.09, -0.66, -1.0, -1.06, -1.26, -1.65, -1.16, -0.08, 0.78, 0.2, 0.54, 0.19, -0.36, 0.04, -0.87, 1.0, -0.91, -0.36, -0.66, -0.34, -0.2, -0.48, -0.95, 0.77, 0.29, -0.71, 0.51, -0.2, -1.07, -0.97, 0.35, -1.15, -0.16], "report": "Means over 128 cells, each ± its standard error. Learned potentials melted, quenched and relaxed them, and r²SCAN relaxed their middles further.\nThreshold shift from the blank: −0.50 ± 0.08 V. Single cells scatter by 0.86 V, with quartiles of −1.07, −0.37 and +0.11 V.\nThat is a dipole of −0.18 ± 0.03 D for each added cation, counted positive where the hafnia's side is positive.\nFrom the stack with no layer, the shift would be −0.23 ± 0.08 V. The check against measurements didn't settle which zero is better.\nFormal ionic charges on the same atoms, with no electronic screening, would give −0.94 ± 0.29 V from the blank.\nIn 4 of the cells, HSE06 at fixed atoms moves the shift by +0.00 ± 0.01 V. That isn't included.\nNo measured shift was compared for Ca.\nMeasured with Sc alone, in other stacks: −0.05 V for a whole film of its oxide, with fixed charge taken out (Adachi et al., ECS Transactions 11(4), 157, 2007).\nCa: effective coordination number 4.8, with Ca–O bonds of 2.35 Å. Of its oxygens, 54% also bind Si and 53% Hf. Its depths have a standard deviation of 2.1 Å.\nSc: effective coordination number 4.8, with Sc–O bonds of 2.07 Å. Of its oxygens, 46% also bind Si and 58% Hf. Its depths have a standard deviation of 1.8 Å.\nAgainst the stack with no layer, Si–O–Si bridges change by −2.5 ± 0.2 a cell, and oxygens on just one Si by +5.2 ± 0.4. Against the blank, whose HfO₂ itself opens about two bridges, they change by −0.5 ± 0.2 and +1.1 ± 0.4.\nThickness added to the stack with no layer: +2.02 ± 0.02 Å. The melt was held 2.12 Å taller, by an assumed 29.2 Å³ for each added cation with its oxygen, so this thickness mostly repeats an input.\nGap of the whole slab: 4.93 ± 0.04 eV, against 5.09 in the blank. It is r²SCAN's mean of 3.91 eV, plus the 1.02 eV that HSE06 adds in 4 of the cells.\nIn r²SCAN the highest filled state lies 94% on O, with 21% in the two unmelted outer layers. In r²SCAN the lowest empty state lies 42% on O, 40% on Hf, 12% on Sc, with 62% in the two unmelted outer layers. A state's shares are as our DFT code divides it among the atoms, and another division would give other shares.\nEnergy to take in a cation from CaO (space group 225, relaxed in r²SCAN in VASP) and Sc₂O₃ (space group 206, relaxed in r²SCAN in VASP): −0.31 ± 0.03 eV. It includes what the fast quench leaves in the glass.\nr²SCAN's root mean square force on the melted atoms was 0.18 eV/Å before it relaxed them. The largest force left in a cell has a median of 0.10 eV/Å, and is at most 3.05.", "run_times": ["melt and quench of 2 cells with the learned potential PET-MAD, 64 runs (162 atoms): 2,606 to 8,072 s each on 4 vCPUs (AMD EPYC, Intel Xeon).", "r²SCAN relaxation in our DFT code, 128 runs (162 atoms): 84 to 991 s each on 16 vCPUs (AMD EPYC, Intel Xeon).", "HSE06 single point in our DFT code, 4 runs (162 atoms): 425 to 813 s each on 16 vCPUs (AMD EPYC, Intel Xeon)."]}